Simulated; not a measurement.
{"formula": "NaPb2IO6", "space_group": "Fm-3m", "property": "relaxed structure and formation energy", "method": {"name": "r²SCAN", "program": "dft", "known_error": "On oxides and halides in our tests, it missed measured formation enthalpies by 0.07 eV per atom and volumes by 1% on average. Its competing phases and elements may have used one too. Put on one zero, their energies agreed within 0.13 meV per atom in nine of ten, but about one magnetic run in fifty ended in another state."}, "notes": ["A learned potential took the relaxation's first steps, and DFT finished it. No distortion of lower symmetry was looked for, except any that an order of spins or orbitals brings, so the crystal may be unstable against one.", "The values with spin–orbit coupling rest on a further run, with no atom moved. All the others leave it out. In our tests on four compounds of Pb, formation energies lay 0.12 eV per atom below measured enthalpies on average without the coupling, and 0.03 below with it.", "The hull is built from a list of measured and predicted phases of these elements, in the same method. Most of those were relaxed by a learned potential and then loosely by DFT, which in a few left the potential's cell as it was.", "Without spin–orbit coupling, which lowers free atoms of Tl, Pb, Bi and Po, the cohesive energy is too high.", "The formation energy is relative to bcc Na, fcc Pb, solid I₂ and O₂ molecules.", "A real form can lie above another if it is made at high pressure or temperature. DFT can also misrank two forms, as r²SCAN puts rutile above anatase, and hcp Co above bcc.", "The gap in r²SCAN is typically 20 to 30% too narrow, by our tests.", "With spin–orbit coupling a gap in r²SCAN is usually too narrow, so it needn't be nearer the real one than the gap without."], "values": {"formation_energy_eV_per_atom": -1.037, "energy_above_hull_meV_per_atom": 31, "cohesive_energy_eV_per_atom": 3.54, "band_gap_eV": 3.43, "gap_is_direct": true, "least_direct_gap_eV": 3.43, "density_g_per_cm3": 8.06, "volume_Å3_per_atom": 13.61, "magnetic_order": "none", "formation_energy_with_spin_orbit_eV_per_atom": -0.956, "band_gap_with_spin_orbit_eV": 3.03, "least_direct_gap_with_spin_orbit_eV": 3.03, "dimensions_of_bonding": 3, "is_polar": false, "nearest_neighbours_Å": {"I–O": 1.87, "Na–O": 2.21, "Pb–O": 2.89}, "neighbours": {"Na": "6 O at 2.21 Å [NaO₆ octahedron]", "Pb": "12 O at 2.89 Å [PbO₁₂ cuboctahedron]", "I": "6 O at 1.87 Å [IO₆ octahedron]", "O": "1 I at 1.87 Å, 1 Na at 2.21 Å and 4 Pb at 2.89 Å"}, "shortest_distances_of_other_pairs_Å": {"Na–Pb": 3.54}, "lowest_mixture_of_other_formulas": [{"formula": "NaIO3", "space_group": "Pnma", "share_of_atoms": 0.5, "formation_energy_eV_per_atom": -0.956, "structure_is_from": "the Materials Project"}, {"formula": "Pb3O4", "space_group": "P4_2/mbc", "share_of_atoms": 0.35, "formation_energy_eV_per_atom": -1.166, "structure_is_from": "the Materials Project"}, {"formula": "PbO2", "space_group": "P4_2/mnm", "share_of_atoms": 0.15, "formation_energy_eV_per_atom": -0.964, "structure_is_from": "the Materials Project"}], "energy_above_that_mixture_meV_per_atom": -6}, "structure": {"cell": {"a": 8.165}, "sites": [["Na", "4a", 0, 0, 0], ["Pb", "8c", 0.25, 0.25, 0.25], ["I", "4b", 0.5, 0.5, 0.5], ["O", "24e", 0.2707, 0, 0]], "relaxed_in": "r²SCAN", "before_relaxation": {"source": "a calculated one from the Materials Project", "space_group": "Fm-3m", "cell": {"a": 8.285}, "sites": [["Na", "4a", 0, 0, 0], ["Pb", "8c", 0.25, 0.25, 0.25], ["I", "4b", 0.5, 0.5, 0.5], ["O", "24e", 0.2711, 0, 0]]}}, "notes_on_the_results": {"notes": ["Through its 6 O, Na shares faces with 8 Pb, and corners with 6 I. Through its 12 O, Pb shares faces with 4 Na, 6 Pb and 4 I, and corners with 12 Pb. Through its 6 O, I shares faces with 8 Pb, and corners with 6 Na.", "The crystal lies 31 meV per atom above another structure of this formula, one from the Materials Project in space group P2_1/c. That structure has a formation energy of −1.068 eV per atom and 14.1 Å³ per atom, and is listed with 20 atoms in its primitive cell. On its own mesh of k-points, that structure's gap is 3.5 eV in r²SCAN. The Materials Project or the COD lists a sample in that space group.", "The relaxed crystal is itself among the listed phases, one from the Materials Project, and the Materials Project or the COD lists a sample in its space group.", "No moments survive from a start with parallel spins.", "The band gap is direct, at X."]}, "run_times": {"relaxation_and_ground_state": ["r²SCAN single point, 3 runs (10 atoms): from 5 s (4×4×4 k-mesh) to 8 s (4×4×4 k-mesh, spin-polarised) on 4 vCPUs (AMD EPYC), summing to 20 s.", "r²SCAN relaxation (10 atoms, 4×4×4 k-mesh, 5 steps): 7 s on 4 vCPUs (AMD EPYC).", "r²SCAN single point with band energies, 2 runs (10 atoms, 4×4×4 k-mesh): 5 s (bands at 10 k-points) and 8 s (bands at 33 k-points) on 4 vCPUs (AMD EPYC).", "r²SCAN+SOC single point with band energies (10 atoms, 4×4×4 k-mesh, bands at 6 k-points): 11 s on 4 vCPUs (AMD EPYC).", "r²SCAN+SOC single point with band energies (10 atoms, 4×4×4 k-mesh, with a search for the band edges over many further k-points): 7 s on 16 vCPUs (AMD EPYC).", "Together these used 5.3 vCPU-minutes."]}}